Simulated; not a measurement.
{"series": "A free film of rhombohedral (R3) HfO2 with (111) faces, at its crystal's own lattice, bare", "what_changes": "the thickness", "about": "These values are gathered from the members' own records, and the series may have further members that aren't given here. A pair of members is compared in the methods that have both. The methods disagree on it if two put it in opposite orders, each by more than any stated margin, and it's otherwise too close to tell if one is within that margin. Signs are counted likewise. A percentage is null where the mean size is within the margin. Agreement between methods doesn't show that they're right.", "quantities": [{"quantity": "the film's energy over the compound's usual crystal, in meV per cation", "methods_and_checks": ["Single points, in VASP unless another code is named, on r²SCAN+rVV10 structures that the learned potential PET-MAD searched, at 0 K with static nuclei. One-shot HSE06 is HSE06's energy and levels on r²SCAN+rVV10's orbitals, without self-consistency. r²SCAN+rVV10's bare surface energies, as means over Wulff shapes, against 17 measured on oxides, nearly all by calorimetry on powders: 28% off on average (our mark is 25%), and 7 are too large in size; the changes between them are 79% off (mark 50%), and 37 of 49 go the right way. This missed our marks. The measurements disagree too: monoclinic ZrO2 has 3.45 J/m² by its heat of solution (Radha et al., 2009), and 1.93 by that of adsorbing water (Drazin and Castro, 2015). r²SCAN+rVV10's shifts of the outer atoms, against 18 from diffraction on TiO2, Al2O3, MgO and ZnO: 64% off on average (our mark is 40%), and 12 are too large in size; 16 of 18 have the right sign. This missed our marks. A search with twice the effort, from another seed, found a lower form, by over 0.02 J/m², in 0 of 40 bare films that keep their phase. The largest gain was 0.00 J/m², or 0% of their mean surface energy. The records give the forms so found, but a film with no such start may have missed as much."], "members": [{"member": "2 layers", "note": "It has left its phase, as it was cut.", "r²SCAN+rVV10": 1099.2, "r²SCAN": 963.3, "PBEsol": 901.3, "LDA": 1035.6, "one-shot HSE06": 896.9, "HSE06": 894.4}, {"member": "3 layers", "note": "It has left its phase, as it was cut, and its middle fits the tetragonal (P4₂/nmc) crystal.", "r²SCAN+rVV10": 810.4, "r²SCAN": 723.2, "PBEsol": 675.7, "LDA": 757.9, "one-shot HSE06": 679.7, "HSE06": 678.0}, {"member": "4 layers", "note": "It has left its phase, as it was cut, and its middle fits the polar orthorhombic (Pca2₁) crystal.", "r²SCAN+rVV10": 638.5, "r²SCAN": 569.3, "PBEsol": 536.8, "LDA": 599.1, "one-shot HSE06": 529.7, "HSE06": 528.3}, {"member": "5 layers", "note": "It has left its phase, as it was cut, and its middle fits the polar orthorhombic (Pca2₁) crystal.", "r²SCAN+rVV10": 534.8, "r²SCAN": 482.3, "PBEsol": 455.2, "LDA": 501.5, "one-shot HSE06": 451.2}, {"member": "8 layers", "note": "It has left its phase, as it was cut, and its middle fits the polar orthorhombic (Pca2₁) crystal.", "r²SCAN+rVV10": 378.6, "r²SCAN": 351.7, "PBEsol": 332.6, "LDA": 354.0, "one-shot HSE06": 333.4}], "agreement": {"margin": 3.0, "all methods": {"on_each_member's_sign": {"agree": 5, "disagree": 0}, "on_each_pair's_order": {"agree": 10, "disagree": 0}}, "r²SCAN against r²SCAN+rVV10": {"on_each_member's_sign": {"agree": 5, "disagree": 0}, "on_each_pair's_order": {"agree": 10, "disagree": 0}, "mean_difference": -74.3, "mean_absolute_difference_as_percent_of_the_mean_size": 10.7, "mean_absolute_difference_in_changes_between_members_as_percent_of_their_mean_size": 14.7}, "PBEsol against r²SCAN+rVV10": {"on_each_member's_sign": {"agree": 5, "disagree": 0}, "on_each_pair's_order": {"agree": 10, "disagree": 0}, "mean_difference": -112.0, "mean_absolute_difference_as_percent_of_the_mean_size": 16.2, "mean_absolute_difference_in_changes_between_members_as_percent_of_their_mean_size": 20.9}, "LDA against r²SCAN+rVV10": {"on_each_member's_sign": {"agree": 5, "disagree": 0}, "on_each_pair's_order": {"agree": 10, "disagree": 0}, "mean_difference": -42.7, "mean_absolute_difference_as_percent_of_the_mean_size": 6.2, "mean_absolute_difference_in_changes_between_members_as_percent_of_their_mean_size": 5.7}, "one-shot HSE06 against r²SCAN+rVV10": {"on_each_member's_sign": {"agree": 5, "disagree": 0}, "on_each_pair's_order": {"agree": 10, "disagree": 0}, "mean_difference": -114.0, "mean_absolute_difference_as_percent_of_the_mean_size": 16.5, "mean_absolute_difference_in_changes_between_members_as_percent_of_their_mean_size": 21.0}, "HSE06 against r²SCAN+rVV10": {"on_each_member's_sign": {"agree": 3, "disagree": 0}, "on_each_pair's_order": {"agree": 3, "disagree": 0}, "mean_difference": -149.0, "mean_absolute_difference_as_percent_of_the_mean_size": 17.6, "mean_absolute_difference_in_changes_between_members_as_percent_of_their_mean_size": 20.5}}}, {"quantity": "the film's gap, in eV", "methods_and_checks": ["Single points, in VASP unless another code is named, on r²SCAN+rVV10 structures that the learned potential PET-MAD searched, at 0 K with static nuclei. One-shot HSE06 is HSE06's energy and levels on r²SCAN+rVV10's orbitals, without self-consistency. The crystals' ionisation energies in HSE06, one-shot or self-consistent, against 9 from photoemission on oxides and GaN: 7% off on average (our mark is 10%), and 3 are too large in size; the changes between them are 71% off (mark 50%), and 24 of 27 go the right way. This missed our marks. A search with twice the effort, from another seed, found a lower form, by over 0.02 J/m², in 0 of 40 bare films that keep their phase. The largest gain was 0.00 J/m², or 0% of their mean surface energy. The records give the forms so found, but a film with no such start may have missed as much. One-shot gaps are wider than self-consistent ones by 10% in TiO2, 32% in CeO2, and within 5% of them in our other compounds that had both."], "members": [{"member": "2 layers", "note": "It has left its phase, as it was cut.", "r²SCAN+rVV10": 5.05, "one-shot HSE06": 6.31, "HSE06": 6.2}, {"member": "3 layers", "note": "It has left its phase, as it was cut, and its middle fits the tetragonal (P4₂/nmc) crystal.", "r²SCAN+rVV10": 4.82, "one-shot HSE06": 6.08, "HSE06": 5.96}, {"member": "4 layers", "note": "It has left its phase, as it was cut, and its middle fits the polar orthorhombic (Pca2₁) crystal.", "r²SCAN+rVV10": 3.35, "one-shot HSE06": 4.52, "HSE06": 4.29}, {"member": "5 layers", "note": "It has left its phase, as it was cut, and its middle fits the polar orthorhombic (Pca2₁) crystal.", "r²SCAN+rVV10": 2.89, "one-shot HSE06": 4.06}, {"member": "8 layers", "note": "It has left its phase, as it was cut, and its middle fits the polar orthorhombic (Pca2₁) crystal.", "r²SCAN+rVV10": 1.45, "one-shot HSE06": 2.63}], "agreement": {"margin": 0.05, "all methods": {"on_each_member's_sign": {"agree": 5, "disagree": 0}, "on_each_pair's_order": {"agree": 10, "disagree": 0}}, "one-shot HSE06 against r²SCAN+rVV10": {"on_each_member's_sign": {"agree": 5, "disagree": 0}, "on_each_pair's_order": {"agree": 10, "disagree": 0}, "mean_difference": 1.21, "mean_absolute_difference_as_percent_of_the_mean_size": 34.4, "mean_absolute_difference_in_changes_between_members_as_percent_of_their_mean_size": 3.0}, "HSE06 against r²SCAN+rVV10": {"on_each_member's_sign": {"agree": 3, "disagree": 0}, "on_each_pair's_order": {"agree": 3, "disagree": 0}, "mean_difference": 1.08, "mean_absolute_difference_as_percent_of_the_mean_size": 24.4, "mean_absolute_difference_in_changes_between_members_as_percent_of_their_mean_size": 12.4}}}, {"quantity": "the vacuum's level beside the polarisation's negative face, over that beside its positive one, in eV", "methods_and_checks": ["Single points, in VASP unless another code is named, on r²SCAN+rVV10 structures that the learned potential PET-MAD searched, at 0 K with static nuclei. One-shot HSE06 is HSE06's energy and levels on r²SCAN+rVV10's orbitals, without self-consistency. It hasn't been checked against measurements. A search with twice the effort, from another seed, found a lower form, by over 0.02 J/m², in 0 of 40 bare films that keep their phase. The largest gain was 0.00 J/m², or 0% of their mean surface energy. The records give the forms so found, but a film with no such start may have missed as much."], "members": [{"member": "2 layers", "note": "It has left its phase, as it was cut.", "r²SCAN+rVV10": 0.0, "r²SCAN": 0.0, "PBEsol": 0.0, "LDA": 0.0}, {"member": "3 layers", "note": "It has left its phase, as it was cut, and its middle fits the tetragonal (P4₂/nmc) crystal.", "r²SCAN+rVV10": 0.0, "r²SCAN": 0.0, "PBEsol": 0.0, "LDA": 0.0}, {"member": "4 layers", "note": "It has left its phase, as it was cut, and its middle fits the polar orthorhombic (Pca2₁) crystal.", "r²SCAN+rVV10": 1.8, "r²SCAN": 1.81, "PBEsol": 1.64, "LDA": 1.63}, {"member": "5 layers", "note": "It has left its phase, as it was cut, and its middle fits the polar orthorhombic (Pca2₁) crystal.", "r²SCAN+rVV10": 2.26, "r²SCAN": 2.27, "PBEsol": 2.05, "LDA": 2.05}, {"member": "8 layers", "note": "It has left its phase, as it was cut, and its middle fits the polar orthorhombic (Pca2₁) crystal.", "r²SCAN+rVV10": 3.69, "r²SCAN": 3.69, "PBEsol": 3.36, "LDA": 3.33}], "agreement": {"margin": 0.05, "all methods": {"on_each_member's_sign": {"agree": 3, "disagree": 0, "too_close_to_tell": 2}, "on_each_pair's_order": {"agree": 9, "disagree": 0, "too_close_to_tell": 1}}, "r²SCAN against r²SCAN+rVV10": {"on_each_member's_sign": {"agree": 3, "disagree": 0, "too_close_to_tell": 2}, "on_each_pair's_order": {"agree": 9, "disagree": 0, "too_close_to_tell": 1}, "mean_difference": 0.004, "mean_absolute_difference_as_percent_of_the_mean_size": 0.3, "mean_absolute_difference_in_changes_between_members_as_percent_of_their_mean_size": 0.3}, "PBEsol against r²SCAN+rVV10": {"on_each_member's_sign": {"agree": 3, "disagree": 0, "too_close_to_tell": 2}, "on_each_pair's_order": {"agree": 9, "disagree": 0, "too_close_to_tell": 1}, "mean_difference": -0.14, "mean_absolute_difference_as_percent_of_the_mean_size": 9.0, "mean_absolute_difference_in_changes_between_members_as_percent_of_their_mean_size": 9.0}, "LDA against r²SCAN+rVV10": {"on_each_member's_sign": {"agree": 3, "disagree": 0, "too_close_to_tell": 2}, "on_each_pair's_order": {"agree": 9, "disagree": 0, "too_close_to_tell": 1}, "mean_difference": -0.148, "mean_absolute_difference_as_percent_of_the_mean_size": 9.5, "mean_absolute_difference_in_changes_between_members_as_percent_of_their_mean_size": 9.6}}}]}